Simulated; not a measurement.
{"formula": "V6RuIr5", "space_group": "Cmmm", "property": "Mössbauer parameters", "of": {"nucleus": "193Ir"}, "method": {"name": "r²SCAN", "program": "dft", "known_error": "These runs use the DFT code's usual PAW data, as the ground state did."}, "notes": ["The hyperfine field rests on the calculated magnetic order, leaves out its orbital and dipolar parts, which can be as large, and isn't given as a value. It has hardly been tested at this nucleus, and may be several times off.", "Spin–orbit coupling is left out, which can move the gradients at and beside Ir. In our tests it moved some heavy elements' by next to nothing, and Bi's in Bi₂Se₃ by over half.", "The gradients are those of the magnetic state, whose order, uneven filling of the orbitals or slight distortion can give a site a gradient or an asymmetry that the structure's symmetry forbids.", "The remaining notes are on the crystal's structure and ground state.", "r²SCAN can give a metal moments that are too large, or that the real one lacks, and can choose the wrong order."], "caution": "The crystal's structure or ground state is in some doubt; see the notes after the results.", "structure": {"cell": {"a": 3.913, "b": 11.743, "c": 7.163}, "sites": [["V", "4k", 0, 0, 0.2464], ["V", "8n", 0, 0.3335, 0.2491], ["Ru", "2b", 0.5, 0, 0], ["Ir", "2c", 0.5, 0, 0.5], ["Ir", "4i", 0, 0.1671, 0], ["Ir", "4j", 0, 0.1665, 0.5]], "relaxed_in": "r²SCAN", "starting_structure": "a calculated one from the Alexandria database"}, "values": {"sites": {"Ir1": {"isomer_shift_mm_per_s": 1.27, "quadrupole_splitting_mm_per_s": 1.63, "Vzz_1e21_V_per_m2": 10.6, "asymmetry": 0.12, "Vzz_axis": "along c", "contact_hyperfine_field_T": null}, "Ir2": {"isomer_shift_mm_per_s": 1.52, "quadrupole_splitting_mm_per_s": 1.82, "Vzz_1e21_V_per_m2": 11.7, "asymmetry": 0.15, "Vzz_axis": "along c", "contact_hyperfine_field_T": null}, "Ir3": {"isomer_shift_mm_per_s": 1.29, "quadrupole_splitting_mm_per_s": 1.81, "Vzz_1e21_V_per_m2": 11.7, "asymmetry": 0.07, "Vzz_axis": "along c", "contact_hyperfine_field_T": null}}, "mean_isomer_shift_mm_per_s": 1.38}, "ground_state": {"method": "r²SCAN", "program": "dft", "energy_above_hull_meV_per_atom": 64, "magnetic_order": "antiferromagnetic", "kind_of_order_is_decided_in_this_method": false}, "notes_on_the_results": {"notes": ["The parameters are for atoms at rest. Velocities are for the γ ray of 73 keV. The splitting has the sign of eQVzz, for the ground level's tabulated quadrupole moment Q of +751 mb (Stone, IAEA, INDC(NDS)-0833, 2021). A site's number counts its element's sites in the structure's order.", "At Ir1 the calculation gives a contact hyperfine field of zero.", "At Ir2 the calculation gives a contact hyperfine field of zero.", "At Ir3 the calculation gives a contact hyperfine field of zero.", "By Löwdin's projections in the DFT code, Ir1's d orbitals hold 7.95 electrons, and dxy + dx²−y² − (dxz + dyz)/2 − dz² is −0.04, with z along the axis of Vzz; Ir2's d orbitals hold 7.94 electrons, and dxy + dx²−y² − (dxz + dyz)/2 − dz² is −0.02, with z along the axis of Vzz; Ir3's d orbitals hold 7.96 electrons, and dxy + dx²−y² − (dxz + dyz)/2 − dz² is −0.03, with z along the axis of Vzz. These counts move charge from anions to cations, so they compare only between sites with like neighbours, and to about 0.03 electron. A positive imbalance makes Vzz more positive, but uneven p orbitals, which aren't counted, often outweigh it.", "The isomer shift is against Ir metal, from the density at the nucleus by a straight line that is fitted to the measured shifts of 7 sites. So few sites make the known error itself unsure, and five of them are complex ions, which we calculated in salts of our own choice.", "The remaining notes are on the crystal's structure and ground state.", "The magnetic order is undecided, since the lowest states are too close to rank with confidence."]}, "run_times": {"this_property": ["r²SCAN single point with electric field gradients (24 atoms, 576 k-points, spin-polarised): 5.7 min on 16 vCPUs (Intel Xeon).", "r²SCAN single point with electric field gradients on a coarser k-mesh as a check (24 atoms, 270 k-points, spin-polarised): 99 s on 16 vCPUs (Intel Xeon).", "r²SCAN single point (24 atoms, 320 k-points, spin-polarised): 2.7 min on 16 vCPUs (Intel Xeon).", "Together these used 2.7 vCPU-hours."]}}